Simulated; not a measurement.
{"formula": "In8Ga6Sn", "space_group": "R-3", "property": "optical response and colour of a metal", "method": {"name": "r²SCAN", "program": "dft", "known_error": "In our tests on 21 metals, its reflectance near 633 nm missed the measured one by 4 percentage points in the median, but by 19 to 28 in copper, TiN and AuAl₂, and in an earlier test by 38 in VN."}, "notes": ["The spectrum is that of independent particles, without local fields or spin–orbit coupling. The free electrons' damping isn't calculated, but taken as 0.1 eV. The transitions between bands are smeared by 0.1 eV, and their lifetimes, which would smooth peaks and dips, are left out.", "A reflectance is a flat surface's at normal incidence, and the colour is that of its mirror reflection in daylight. They and ε are means over polarisations. The film is free-standing and has that mean ε, and the sunlight is AM1.5G. The sphere is far smaller than the wavelength, and a value for a range is a mean over photon energy.", "The lowest plasmon is taken as the first energy at which ε₁ rises through zero with an ε₂ under 2, or under 5 if that zero is sharp. The strongest peak of energy loss can lie far higher. Over 8 eV ε₁ often grazes zero, so the plasmon can be many eV wide, and another zero could have counted. Its energy hasn't been tested against measurement.", "The remaining notes are on the crystal's structure and ground state.", "r²SCAN puts grey tin, the reference for Sn, about 0.1 eV per atom too far below white tin, the metal (against the real difference in Mehl et al., arXiv:2010.07168). So a metal's formation energy can be about 0.1 eV too high for each Sn atom, as our fit to measured intermetallics also finds, with a wide scatter. That changes its energy above the hull only where elemental Sn is a competing phase."], "values": {"unscreened_plasma_energy_of_free_electrons_eV": 5.79, "least_unscreened_plasma_energy_over_polarisations_eV": 5.53, "polarisation_of_plasmon_and_onset": "along c", "lowest_plasmon_eV": 11.99, "interband_onset_eV": null, "reflectance_percent": {"450 nm": 85, "550 nm": 85, "633 nm": 85, "650 nm": 85}, "permittivity_at_633_nm": {"ε1": -40, "ε2": 25}, "interband_ε2": {"0.5 eV": 214, "0.75 eV": 134, "1 eV": 95, "1.25 eV": 64, "1.5 eV": 47, "2 eV": 23, "3 eV": 7.5, "5 eV": 1.9}, "plasmonic_quality_−ε1/ε2_at_633_nm": 1.6, "colour_CIELAB": {"L*": 94, "a*": 0, "b*": 0, "C*": 0}, "sunlight_absorbed_by_an_opaque_piece_percent": 15, "daylight_through_a_10_nm_film_percent": 12, "width_of_hyperbolic_range_eV": 0.0, "absorption_of_a_small_sphere_in_water_um2_per_um3": {"400 to 700 nm": 5.0, "700 to 1350 nm": 1.3}, "mean_interband_ε2_from_800_to_2500_nm": 101}, "structure": {"cell": {"a": 9.323, "c": 14.266}, "sites": [["In", "6c", 0, 0, 0.2204], ["In", "18f", 0.0221, 0.3828, 0.5722], ["Ga", "18f", 0.0052, 0.1757, 0.4092], ["Sn", "3a", 0, 0, 0]], "relaxed_in": "r²SCAN", "starting_structure": "a calculated one from the Alexandria database"}, "ground_state": {"method": "r²SCAN", "program": "dft", "energy_above_hull_meV_per_atom": 83, "magnetic_order": "none"}, "notes_on_the_results": {"notes": ["The free electrons' plasma energy is 5.79 eV (5.5 across c and 6.3 along c). The plasmon is given for light polarised along c, where the crystal conducts best. With the transitions between bands, the lowest plasmon lies at 11.99 eV, where that polarisation's ε₁ rises through zero and ε₂, with the free electrons' part, is 0.12.", "For light polarised along c, the ε₂ of the transitions between bands is already over 1 at 0.3 eV, the lowest energy that is looked at, so no onset is given. A clear window, in which it stays under 1 just above the plasmon, is looked for only where the plasmon lies under 5 eV.", "At 633 nm, depending on the polarisation, it reflects 84% across c and 89% along c, a contrast of 5 points.", "The absorption of a small sphere of it in water has no strong, clear peak between 0.5 and 5 eV, but rises to 73 μm² per μm³ by 5 eV. The sphere's plasmon needs ε₁ near −3.5 and a small ε₂."]}, "run_times": {"this_property": ["r²SCAN single point with independent-particle optics (15 atoms, 175 k-points, 200 bands, k·p interpolation between the k-points): 50 s on 16 vCPUs (AMD EPYC)."]}}